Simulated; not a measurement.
{"property": "formation energy and charge levels of a defect in a 2D semiconductor or insulator", "host": "monolayer WS₂ (2H)", "formula": "WS2", "defect": "vanadium (V) on a site of W beside a vacancy on a site of S", "symbol": "V_W–v_S", "series": ["Atoms on a site of W, beside a vacancy on a site of S, in monolayer WS₂, with what is put in changing", "Monolayers with V on the site of a cation beside a vacancy on the site of an anion, with the host changing"], "method": "Plane-wave PAW DFT in our DFT code, on a free-standing monolayer that repeats only in its plane, with no symmetry and no vibrations. r²SCAN+rVV10 made 73 rough relaxations in a cell of 48 sites at one k-point, from different sites, remade bonds, random moves and net spins, and from the lowest neutral shapes among 120 relaxations in the learned potential PET-MAD and in another. r²SCAN+rVV10 relaxed the lowest few at each charge in the main cell of 108 sites at Γ, and HSE06, which has no dispersion here, relaxed the lowest few of those, and each charge's shape at the next. r²SCAN+rVV10 also tried HSE06's lowest. rev-vdW-DF2 relaxed only r²SCAN+rVV10's lowest, or failing that HSE06's. Each of these three functionals has its own lattice, which is held. Forces were brought under 0.025 eV/Å. The charges from −2 to +2 were tried. The screened hybrid is a single point on HSE06's structure. It is r²SCAN with a share of exact exchange that follows the sheet's calculated screening, from 7% at short range to 100% at long range. Spin–orbit coupling is only in the values that name it, which are single points with any moment along the normal. Each listed charge's lowest state in the main cell was tested by our DFT code's search for lower electronic states. A charged cell is corrected to a lone defect by our own form of the dielectric-slab correction (after Komsa and others, Phys. Rev. X 4, 031044), with r²SCAN+rVV10's static polarisabilities and the far atoms' potentials.", "lab_check_and_known_error": "This kind missed its lab check for levels, sites and ionisation energies, and passed it for the type of doping. The levels were measured by tunnelling in Mo and W dichalcogenides on substrates, while these sheets are free, and are themselves uncertain by 0.1 to 0.35 eV. With spin–orbit shifts added, HSE06's one-electron levels missed 21 measured depths by 0.30 eV on average (14% of the gap, against a mark of 10%), mostly by being shallower, and ordered 87% of clearly different pairs rightly. Its charge transition levels missed 12 by 0.29 eV (15%), the screened hybrid's by 0.27 (14%), and both ordered only 55% rightly. HSE06 had the measured type of doping in 24 of 26 cases, and the site, shape or spin in 10 of 14, some of them measured on thicker crystals, and two hosts' ionisation energies missed by 3% on average. Before doubtful measurements were set aside those were 25 of 29, 10 of 15 and, for three hosts, 6%. No formation energy was checked against a measurement. In r²SCAN+rVV10, and mostly in Mo and W dichalcogenides, a cell about twice as large moved formation energies and levels by 0.02 eV on average (under 1% of the mean energy or gap), though a shallow carrier's can move by 0.2. In that functional VASP repeated 49 formation energies to 0.02 eV on average (0.7% of their mean size), and 99 levels to under 0.01 eV (0.3% of the gap). In 59 cases from across this kind, a search with three times the starts found an HSE06 state that was over 0.1 eV lower (4% of a typical gap) at 10 of 195 charges, by up to 0.85 eV, though at none in a Mo or W dichalcogenide.", "definitions": "A defect counts as named while its guests stay near their sites and no other atom leaves its own by most of a bond. Other defects of the same atoms, such as swaps, weren't searched in full. Charge transition levels are thermodynamic, between the lowest shapes and spins found at each charge, and include the weakly screened energy of charging a sheet in vacuum. Of the band gaps, only the screened hybrid's and G₀W₀'s have that energy too, so a level just beyond another method's edge (a negative depth) can be inside a free sheet's gap. The screened hybrid's depths can be a few tenths of an eV too large, as its gap is mostly wider than G₀W₀'s and lacks spin–orbit coupling. A substrate or a dielectric would narrow the gap, and make donors and acceptors shallower. A carrier spreads over the cell if its mean weight on the outer half of the atoms is over 60% of that on all. A charge that is only such a carrier isn't counted, and a method that doesn't hold a charge has no value for its levels. A defect that is positive at mid-gap acts as a donor, and one that is negative as an acceptor, while a neutral one may still be a deep trap. There two charges are given where a level lies within 0.1 eV, and a neutral defect's spread carrier counts as given up. The screening length is 2π times the in-plane polarisability. One-electron levels are Kohn–Sham eigenvalues above that method's valence band, aligned by the far atoms with no charge correction. They're among the ten bands on either side of the last filled one, less those that spread over the cell. Without spin or spin–orbit coupling each holds two electrons. HSE06's solid reservoirs have r²SCAN+rVV10's cells, which are scaled to its own minimum unless they hold layers, chains or molecules. In a limit that is rich in one of the host's elements, the monolayer sets the other's, and no further compound is considered. A method in which the monolayer is unstable against its elements has no such limits. Heights count from the bent sheet, and nearest atoms are in Å from the defect's middle, with z along the normal. Moments are Hirshfeld's. A small v is a vacancy.", "notes": ["HSE06 suits metals poorly, so its formation energies that rest on metallic vanadium are less sure, though the levels don't rest on that. In HSE06, r²SCAN+rVV10 and rev-vdW-DF2 that metal has a cohesion of about 3.5, 4.9 and 5.6 eV an atom.", "At the charge +2, HSE06 didn't hold a further hole at the defect.", "In the screened hybrid the charge +1 is stable over less than 0.15 eV, which is within the method's error."], "host_values": {"lattice_constants_Å": {"HSE06": [3.159], "r²SCAN+rVV10": [3.17], "rev-vdW-DF2": [3.173]}, "bonds_in_HSE06_Å": {"W–S": [2.4]}, "band_gap_eV": {"HSE06": 2.36, "screened hybrid": 2.93, "r²SCAN+rVV10": 1.97, "rev-vdW-DF2": 1.86, "r²SCAN+rVV10 with spin–orbit coupling": 1.71, "G₀W₀ from r²SCAN, on HSE06's structure": 2.7}, "valence_band_from_the_vacuum_eV": {"HSE06": -6.11, "screened hybrid": -6.43, "r²SCAN+rVV10": -5.95, "rev-vdW-DF2": -5.93, "r²SCAN+rVV10 with spin–orbit coupling": -5.72}, "static_screening_length_in_r²SCAN+rVV10_Å": 37.7, "formation_energy_eV_per_formula_unit": {"HSE06": -2.74, "r²SCAN+rVV10": -2.55, "rev-vdW-DF2": -2.49}}, "formation_energy_when_neutral_eV": {"from non-magnetic bcc V, bcc W and α-S": {"HSE06": 2.89, "r²SCAN+rVV10": 2.93, "rev-vdW-DF2": 2.96}, "on the two limits": "They are lower bounds, since a guest's own compounds with the host's elements may form first, which can raise them by several eV.", "W-rich, with V from non-magnetic bcc V": {"HSE06": 1.52, "r²SCAN+rVV10": 1.65, "rev-vdW-DF2": 1.72}, "S-rich, with V from non-magnetic bcc V": {"HSE06": 0.15, "r²SCAN+rVV10": 0.38, "rev-vdW-DF2": 0.47}}, "energy_to_part_it_into_its_two_neutral_defects_eV": {"HSE06": 0.2, "r²SCAN+rVV10": 0.12, "rev-vdW-DF2": 0.05}, "charge_with_the_Fermi_level_at_mid_gap": {"HSE06": "-1", "screened hybrid": "-1", "r²SCAN+rVV10": "-1", "rev-vdW-DF2": "-1"}, "charges_stable_within_the_gap": {"HSE06": [0, -1], "screened hybrid": [1, 0, -1]}, "charge_transition_levels": [{"transition": "(+1/0)", "from_the_vacuum_eV": {"HSE06": -6.29, "screened hybrid": -6.31, "r²SCAN+rVV10": -6.22}, "above_the_valence_band_eV": {"HSE06": -0.18, "screened hybrid": 0.12, "r²SCAN+rVV10": -0.26}, "below_the_conduction_band_eV": {"HSE06": 2.54, "screened hybrid": 2.81, "r²SCAN+rVV10": 2.24}}, {"transition": "(0/-1)", "from_the_vacuum_eV": {"HSE06": -5.27, "screened hybrid": -5.3, "r²SCAN+rVV10": -5.29, "rev-vdW-DF2": -5.41, "r²SCAN+rVV10 with spin–orbit coupling": -5.28}, "above_the_valence_band_eV": {"HSE06": 0.84, "screened hybrid": 1.13, "r²SCAN+rVV10": 0.66, "rev-vdW-DF2": 0.52, "r²SCAN+rVV10 with spin–orbit coupling": 0.45}, "below_the_conduction_band_eV": {"HSE06": 1.52, "screened hybrid": 1.8, "r²SCAN+rVV10": 1.31, "rev-vdW-DF2": 1.34, "r²SCAN+rVV10 with spin–orbit coupling": 1.26}}, {"transition": "(-1/-2)", "from_the_vacuum_eV": {"HSE06": -3.51, "screened hybrid": -3.42, "r²SCAN+rVV10": -3.35, "rev-vdW-DF2": -3.26, "r²SCAN+rVV10 with spin–orbit coupling": -3.35}, "above_the_valence_band_eV": {"HSE06": 2.6, "screened hybrid": 3.01, "r²SCAN+rVV10": 2.6, "rev-vdW-DF2": 2.67, "r²SCAN+rVV10 with spin–orbit coupling": 2.37}, "below_the_conduction_band_eV": {"HSE06": -0.24, "screened hybrid": -0.09, "r²SCAN+rVV10": -0.63, "rev-vdW-DF2": -0.8, "r²SCAN+rVV10 with spin–orbit coupling": -0.66}}], "agreement_of_the_methods": "HSE06, r²SCAN+rVV10 and rev-vdW-DF2 agree on the sign of the formation energy from the elements, and span 0.07 eV, or 2% of the largest. HSE06, screened hybrid, r²SCAN+rVV10 and rev-vdW-DF2 agree on its charge at mid-gap. From the vacuum, the 3 functionals' (+1/0) levels span 0.09 eV, or 4% of HSE06's gap. From the vacuum, the 4 functionals' (0/-1) levels span 0.14 eV, or 6% of HSE06's gap. From the vacuum, the 4 functionals' (-1/-2) levels span 0.25 eV, or 11% of HSE06's gap.", "states": [{"charge": 1, "method": "HSE06", "net_spin_μB": 2, "structure": "One V lies 0.08 Å along the normal from a site of W, with 5 S at 2.29, 2.33 (×2) and 2.35 (×2) Å and 6 W at 3.13 (×2), 3.16 (×2) and 3.20 (×2) Å. A site of S is empty, and around it W–W is 3.17 Å, against 3.16 Å in the perfect sheet. The two sites are 2.40 Å apart.", "largest_moments_μB": ["V 1.06", "W 0.20", "W 0.20", "W 0.13", "W 0.13", "S 0.10"], "Bader_charges_e": ["V +1.38"], "one_electron_levels_in_the_gap_eV": {"HSE06": ["1.38: up, empty, 48% on V, 28% on W, 23% on S", "1.47: up, empty, 59% on W, 31% on S, 9% on V", "1.96: up, empty, 51% on W, 25% on V, 24% on S", "0.40: down, empty, 54% on W, 36% on S, 11% on V", "0.80: down, empty, 49% on W, 33% on S, 18% on V", "1.94: down, empty, 62% on W, 29% on S, 8% on V", "2.14: down, empty, 39% on V, 33% on W, 28% on S"]}, "charge_correction_eV": 0.77, "nearest_atoms": ["V 0.00 -0.92 -0.12", "S 1.53 -1.75 1.45", "S -1.53 -1.75 1.45", "S 0.00 0.89 -1.51", "S -1.56 -1.83 -1.59", "S 1.56 -1.83 -1.59", "W -1.59 1.86 -0.09", "W 1.59 1.86 -0.09", "S 3.09 0.93 1.51", "S -3.09 0.93 1.51", "S -1.55 3.61 1.51", "S 1.55 3.61 1.51", "W 3.13 -0.88 -0.06", "W -3.13 -0.88 -0.06", "W 1.61 -3.64 -0.02", "W -1.61 -3.64 -0.02"], "next_states_found": [{"higher_by_eV": {"HSE06": 0.07}, "net_spin_μB": 0, "structure": "One V lies 0.09 Å along the normal from a site of W, with 5 S at 2.29, 2.33 (×2) and 2.35 (×2) Å and 6 W at 3.13 (×2), 3.17 (×2) and 3.19 (×2) Å. A site of S is empty, and around it W–W is 3.16 Å, against 3.16 Å in the perfect sheet. The two sites are 2.40 Å apart. Its moments are opposed (a broken-symmetry state), so this isn't a true gap between multiplets."}, {"higher_by_eV": {"HSE06": 0.11}, "net_spin_μB": 0, "structure": "One V lies 0.11 Å along the normal and 0.23 Å sideways from a site of W, with 5 S at 2.21, 2.29 (×2) and 2.31 (×2) Å and 6 W at 2.99 (×2), 3.13 (×2) and 3.47 (×2) Å. A site of S is empty, and around it W–W is 3.35 Å, against 3.16 Å in the perfect sheet. The two sites are 2.40 Å apart."}]}, {"charge": 0, "method": "HSE06", "net_spin_μB": 1, "structure": "One V lies 0.09 Å along the normal and 0.08 Å sideways from a site of W, with 5 S at 2.29 and 2.31 (×4) Å and 6 W at 3.08 (×2), 3.13 (×2) and 3.24 (×2) Å. A site of S is empty, and around it W–W is 3.15 Å, against 3.16 Å in the perfect sheet. The two sites are 2.40 Å apart.", "largest_moments_μB": ["V 0.62", "W 0.22", "W 0.22", "S 0.11"], "Bader_charges_e": ["V +1.39"], "one_electron_levels_in_the_gap_eV": {"HSE06": ["1.66: up, empty, 60% on W, 31% on S, 9% on V", "1.74: up, empty, 50% on V, 25% on W, 24% on S", "0.04: down, filled, 52% on W, 40% on S, 8% on V", "0.93: down, empty, 50% on W, 33% on S, 16% on V", "2.03: down, empty, 61% on W, 29% on S, 10% on V", "2.09: down, empty, 43% on V, 31% on W, 26% on S"], "r²SCAN+rVV10 with spin–orbit coupling": ["0.24: empty", "0.96: empty", "1.09: empty", "1.20: empty", "1.34: empty"]}, "nearest_atoms": ["V 0.00 -0.95 -0.13", "S -1.51 -1.71 1.46", "S 1.51 -1.71 1.46", "S 0.00 0.88 -1.50", "S 1.55 -1.80 -1.62", "S -1.55 -1.80 -1.62", "W 1.57 1.88 -0.09", "W -1.57 1.88 -0.09", "W 1.58 -3.60 -0.03", "S 3.08 0.95 1.51", "S -3.08 0.95 1.51", "W -1.58 -3.60 -0.03", "S 1.55 3.64 1.52", "S -1.55 3.64 1.52", "W 3.12 -0.85 -0.06", "W -3.12 -0.85 -0.06"], "next_states_found": [{"higher_by_eV": {"HSE06": 0.39}, "net_spin_μB": 3, "structure": "One V lies 0.14 Å along the normal and 0.16 Å sideways from a site of W, with 5 S at 2.29, 2.33 (×2), 2.36 and 2.38 Å and 6 W at 3.01, 3.07, 3.10, 3.24, 3.27 and 3.38 Å. A site of S is empty, and around it W–W is 3.13 Å, against 3.16 Å in the perfect sheet. The two sites are 2.40 Å apart."}]}, {"charge": -1, "method": "HSE06", "net_spin_μB": 0, "structure": "One V lies 0.08 Å along the normal from a site of W, with 5 S at 2.30 and 2.33 (×4) Å and 6 W at 3.06 (×2), 3.12 (×2) and 3.17 (×2) Å. A site of S is empty, and around it W–W is 2.99 Å, against 3.16 Å in the perfect sheet. The two sites are 2.40 Å apart.", "Bader_charges_e": ["V +1.37"], "one_electron_levels_in_the_gap_eV": {"HSE06": ["0.17: filled, 56% on W, 34% on S, 9% on V", "2.25 (×2): empty, 46% on W, 28% on S, 26% on V"], "r²SCAN+rVV10 with spin–orbit coupling": ["1.44 (×2): empty", "1.60 (×2): empty"]}, "charge_correction_eV": 0.79, "nearest_atoms": ["V 0.00 -0.89 -0.14", "S 1.49 -1.74 1.45", "S -1.49 -1.74 1.44", "S 0.00 0.83 -1.67", "S 1.53 -1.83 -1.61", "S -1.53 -1.83 -1.61", "W 1.50 1.78 -0.11", "W -1.49 1.78 -0.11", "S 3.05 0.90 1.49", "S -3.05 0.89 1.49", "S -1.52 3.55 1.50", "S 1.52 3.55 1.50", "W 3.12 -0.91 -0.06", "W -3.12 -0.91 -0.07", "W 1.57 -3.64 -0.03", "W -1.56 -3.64 -0.03"], "next_states_found": [{"higher_by_eV": {"HSE06": 0.49}, "net_spin_μB": 2, "structure": "One V lies 0.14 Å along the normal and 0.14 Å sideways from a site of W, with 5 S at 2.32 (×3) and 2.34 (×2) Å and 6 W at 3.04 (×2), 3.16 (×2) and 3.30 (×2) Å. A site of S is empty, and around it W–W is 3.10 Å, against 3.16 Å in the perfect sheet. The two sites are 2.40 Å apart."}]}, {"charge": -2, "method": "HSE06", "net_spin_μB": 1, "structure": "One V lies 0.12 Å along the normal from a site of W, with 5 S at 2.33 (×3) and 2.35 (×2) Å and 6 W at 3.12 (×2) and 3.15 (×4) Å. A site of S is empty, and around it W–W is 2.95 Å, against 3.16 Å in the perfect sheet. The two sites are 2.40 Å apart.", "largest_moments_μB": ["V 1.14", "W -0.05", "W -0.05"], "Bader_charges_e": ["V +1.37"], "one_electron_levels_in_the_gap_eV": {"HSE06": ["0.05: up, filled, 53% on W, 35% on S, 12% on V", "0.21: up, filled, 58% on W, 31% on S, 11% on V", "0.31: up, filled, 37% on W, 35% on S, 28% on V", "0.35: up, filled, 56% on W, 30% on S, 15% on V", "0.92: up, filled, 48% on W, 26% on S, 26% on V", "0.21: down, filled, 65% on W, 30% on S, 5% on V", "0.45 (×2): down, filled, 58% on W, 33% on S, 10% on V", "0.59: down, filled, 46% on W, 35% on S, 19% on V"], "r²SCAN+rVV10 with spin–orbit coupling": ["0.01: filled", "0.06: filled", "0.19: filled", "0.24 (×2): filled", "0.32: filled", "0.41: filled", "1.11: filled"]}, "charge_correction_eV": 3.19, "nearest_atoms": ["V 0.00 -0.93 -0.19", "S 1.49 -1.73 1.44", "S -1.49 -1.73 1.44", "S 0.00 0.86 -1.68", "S 1.59 -1.82 -1.65", "S -1.59 -1.82 -1.65", "W -1.48 1.85 -0.11", "W 1.48 1.85 -0.11", "S 3.03 0.94 1.49", "S -3.03 0.94 1.49", "S -1.51 3.61 1.50", "S 1.51 3.61 1.50", "W 1.58 -3.62 -0.05", "W -1.58 -3.62 -0.05", "W 3.13 -0.87 -0.06", "W -3.13 -0.87 -0.06"], "next_states_found": [{"higher_by_eV": {"HSE06": 0.62}, "net_spin_μB": 3, "structure": "One V lies 0.11 Å along the normal and 0.10 Å sideways from a site of W, with 5 S at 2.31, 2.33 (×2) and 2.35 (×2) Å and 6 W at 3.07 (×2), 3.17 (×2) and 3.29 (×2) Å. A site of S is empty, and around it W–W is 3.27 Å, against 3.16 Å in the perfect sheet. The two sites are 2.40 Å apart."}]}], "run_times": ["r²SCAN+rVV10 single point in our DFT code (48 atoms): 13 s on 4 vCPUs (AMD EPYC).", "r²SCAN+rVV10 rough relaxations of the search, up to eight in turn, in our DFT code, 19 runs (47 atoms): 50 to 1,689 s each on 4 vCPUs (AMD EPYC, Intel Xeon).", "relaxations with a learned potential, and not DFT (47 atoms): 7 s on one shared H100.", "relaxations with the learned potential PET-MAD, and not DFT (47 atoms): 83 s on 16 vCPUs (Intel Xeon).", "r²SCAN+rVV10 single point in our DFT code, 6 runs (107 to 108 atoms): 21 to 95 s each on 16 vCPUs (AMD EPYC).", "r²SCAN+rVV10 relaxation in our DFT code, 11 runs (107 atoms): 44 to 240 s each on 16 vCPUs (AMD EPYC, Intel Xeon).", "HSE06 single point in our DFT code (108 atoms): 15 s on one H200.", "HSE06 relaxation in our DFT code, 8 runs (107 atoms): 14 to 30 s each on one H200.", "HSE06 relaxation in our DFT code (107 atoms): 836 s on 16 vCPUs (Intel Xeon).", "HSE06 relaxation in our DFT code, 2 runs (107 atoms): 19 to 41 s each on one H100.", "HSE06 search for a lower electronic state in our DFT code, 3 runs (107 atoms): 34 to 73 s each on one H200.", "r²SCAN+rVV10 search for a lower electronic state in our DFT code, 5 runs (107 atoms): 266 to 395 s each on 16 vCPUs (AMD EPYC).", "screened hybrid single point in our DFT code (108 atoms): 20 s on one H200.", "screened hybrid single point with a search for a lower electronic state in our DFT code, 3 runs (107 atoms): 39 to 91 s each on one H200.", "rev-vdW-DF2 single point in our DFT code (108 atoms): 19 s on 16 vCPUs (AMD EPYC).", "rev-vdW-DF2 relaxation with a search for a lower electronic state in our DFT code, 4 runs (107 atoms): 56 to 363 s each on 16 vCPUs (AMD EPYC, Intel Xeon).", "r²SCAN+rVV10 spin–orbit single point in our DFT code (108 atoms): 9 s on one H200.", "r²SCAN+rVV10 spin–orbit single point with a search for a lower electronic state in our DFT code, 3 runs (107 atoms): 16 to 33 s each on one H200.", "HSE06 search for a lower electronic state in our DFT code (107 atoms): 890 s on 32 vCPUs (Intel Xeon).", "screened hybrid single point with a search for a lower electronic state in our DFT code (107 atoms): 85 s on one H100.", "r²SCAN+rVV10 spin–orbit single point with a search for a lower electronic state in our DFT code (107 atoms): 28 s on one H100."]}